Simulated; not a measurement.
{"formula": "KInMo2O8", "space_group": "Pnma", "property": "elastic stiffness", "method": {"name": "r²SCAN, from the stresses under strains of about 1% with the atoms relaxed, at 0 K", "program": "dft", "known_error": "In our tests of r²SCAN on semiconductors and insulators without moments, the bulk modulus was typically 6% from the measured one (167 crystals), and the shear modulus 4%, mostly too high (57)."}, "notes": ["The constants are the independent ones, in Voigt's notation, with x along a and y in the plane of a and b.", "The remaining notes are on the crystal's structure and ground state.", "In a wide-gap oxide of Ti, V, Nb, Ta, Mo or W, the gap in r²SCAN is typically 0 to 15% below the measured edge of absorption, by our tests."], "caution": "Some of these results are doubtful; see the notes after them.", "structure": {"cell": {"a": 14.821, "b": 5.878, "c": 8.781}, "sites": [["K", "4c", 0.1262, 0.25, 0.0503], ["In", "4c", 0.3937, 0.25, 0.1961], ["Mo", "4c", 0.2171, 0.25, 0.4977], ["Mo", "4c", 0.4609, 0.25, 0.7844], ["O", "4c", 0.14, 0.25, 0.3528], ["O", "4c", 0.3262, 0.25, 0.4095], ["O", "4c", 0.3516, 0.25, 0.7201], ["O", "4c", 0.4652, 0.25, 0.985], ["O", "8d", 0.0188, 0.0069, 0.7922], ["O", "8d", 0.198, 0.503, 0.6057]], "relaxed_in": "r²SCAN", "starting_structure": "a measured one from the Crystallography Open Database"}, "values": {"bulk_modulus_GPa": null, "shear_modulus_GPa": null, "young_modulus_GPa": null, "poisson_ratio": null, "elastically_stable": false, "elastic_constants_GPa": {"C11": 30.9, "C12": 29.1, "C13": -6.0, "C22": 108, "C23": 16.7, "C33": 39.9, "C44": -0.5, "C55": 29.5, "C66": 30.4}, "density_g_per_cm3": 4.11}, "ground_state": {"method": "r²SCAN", "program": "dft", "energy_above_hull_meV_per_atom": 0, "magnetic_order": "none"}, "notes_on_the_results": {"notes": ["The crystal is mechanically unstable, and has no moduli: the strain ε₄ lowers its energy. That strain's stiffness is so near zero that a small error could reverse this."]}, "run_times": {"this_property": ["r²SCAN relaxation in a fixed cell for the elastic constants, 7 runs (48 atoms, 30 k-points): from 31 s (4 steps) to 2.4 min (7 steps) on 16 vCPUs (Intel Xeon), summing to 8.6 min."]}}